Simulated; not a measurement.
{"formula": "Mn2Ru3Al", "space_group": "Cmmm", "property": "plasma frequency and Fermi velocity", "method": {"name": "r²SCAN", "program": "The DFT code and BoltzTraP2 26.3.1", "known_error": "In our tests on 28 metals, its plasma frequencies missed the measured ones by 13% in the median and were mostly too high, most of all in the magnets Fe and FeSn, at 1.7 and 2.6 times the measured."}, "notes": ["BoltzTraP2 interpolated the bands from 1472 irreducible k-points. The sums over the Fermi surface are at 300 K, without spin–orbit coupling. The plasma frequency is Drude's, unscreened. All electrons are taken to have one mean free path λ, which isn't calculated. Correlations that make electrons heavier are left out.", "These are the figures of the magnetic order that is given, and can change much with that order.", "The remaining notes are on the crystal's structure and ground state.", "r²SCAN can give a metal moments that are too large, or that the real one lacks, and can choose the wrong order.", "r²SCAN's large moments on Mn made several metals' volumes over 5% too large in our tests."], "values": {"plasma_frequency_eV": 3.47, "rms_fermi_velocity_1e5_m_per_s": 3.06, "resistivity_times_mean_free_path_1e-16_ohm_m2": 13.8, "lowest_plasma_frequency_eV": 2.38, "highest_plasma_frequency_eV": 4.37, "resistivity_times_mean_free_path_along_best_axis_1e-16_ohm_m2": 9.98, "resistivity_times_mean_free_path_along_worst_axis_1e-16_ohm_m2": 24.7}, "structure": {"cell": {"a": 4.211, "b": 12.619, "c": 3.004}, "sites": [["Mn", "4i", 0, 0.3327, 0], ["Ru", "2c", 0.5, 0, 0.5], ["Ru", "4j", 0, 0.1671, 0.5], ["Al", "2a", 0, 0, 0]], "relaxed_in": "r²SCAN", "starting_structure": "a calculated one from the Alexandria database"}, "ground_state": {"method": "r²SCAN", "program": "dft", "energy_above_hull_meV_per_atom": 23, "magnetic_order": "antiferromagnetic"}, "notes_on_the_results": {"notes": ["The plasma frequency is 4.37 eV along c, 3.38 along a and 2.38 along b, with a root mean square of 3.47. On their own k-mesh, these sums have 0.65 states per eV and atom at the Fermi level.", "The resistivity times λ is 9.98 × 10⁻¹⁶ Ω m² along c, 13.1 along a and 24.7 along b, with a harmonic mean of 13.8."]}, "run_times": {"this_property": ["r²SCAN single point with band energies, 10 runs (12 atoms, 540 k-points, spin-polarised): from 17 s (bands at 98 k-points) to 42 s (bands at 320 k-points) on 16 vCPUs (AMD EPYC), summing to 5.0 min.", "BoltzTraP2, band interpolation and Boltzmann transport, 4 runs (12 atoms, 22 bands): from 6 s (240 irreducible k-points) to 15 s (1,472 irreducible k-points) on 4 vCPUs (AMD EPYC), summing to 40 s.", "Together these used 83 vCPU-minutes."]}}